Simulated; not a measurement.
{"formula": "Li2BaCoO4", "space_group": "I-42m", "property": "magnetic ordering temperature, exchange couplings and magnons", "method": {"name": "r²SCAN+U (U = 2.3 eV on Co) fit to collinear orders' energies, with a classical Monte Carlo", "program": "The DFT code and UppASD 6.0.2", "known_error": "On oxides and fluorides with a U it was mostly too low, and came within a quarter of the measured ordering temperature for 7 of 9 in our first test but only 1 of 11 in a second, where it gave 0.1 to 2 times the measured one, and it was far too high for a ferromagnetic iodide."}, "notes": ["The couplings are from the energies of collinear orders, with the relaxed crystal held. 18 runs were made, in cells of up to 32 atoms. The k-meshes have 27 to 63 points.", "The Curie–Weiss temperature is much rougher than an ordering temperature, and can have the wrong sign where couplings compete.", "A coupling's neighbours are the number of such pairs that an atom of its first site has, on average.", "With the same couplings, quantum spins S would have mean-field and Curie–Weiss temperatures (S + 1)/S times as large as these classical ones.", "With a U the couplings and magnons may still be too strong. Classical spins order too low, which can hide that in the temperature.", "The remaining notes are on the crystal's structure and ground state.", "In our tests on oxides, the gap in r²SCAN with a U missed measured ones by 0.5 eV on average, and was about as often too wide as too narrow.", "r²SCAN+U can choose the wrong magnetic order, or give one to a crystal that really has none."], "structure": {"cell": {"a": 5.397, "c": 7.118}, "sites": [["Li", "4d", 0, 0.5, 0.25], ["Ba", "2a", 0, 0, 0], ["Co", "2b", 0, 0, 0.5], ["O", "8i", 0.1886, 0.1886, 0.3472]], "relaxed_in": "r²SCAN+U (U = 2.3 eV on Co)", "starting_structure": "a calculated one from the Alexandria database"}, "values": {"curie_temperature_K": 85, "mean_field_temperature_K": 110, "curie_weiss_temperature_K": 110, "model_keeps_the_order": true, "magnon_bandwidth_meV": 23, "spin_wave_stiffness_meV_Å2": 49, "exchange_stiffness_pJ_per_m": 0.95, "mean_spins_with_what_they_induce_μB": {"Co": 5.0}, "chief_couplings": [{"pair": "Co–Co", "distance_Å": 5.22, "neighbours": 8, "J_meV": 3.61}, {"pair": "Co–Co", "distance_Å": 5.4, "neighbours": 4, "J_meV": 0.11}, {"pair": "Co–Co", "distance_Å": 7.12, "neighbours": 2, "J_meV": -0.39}, {"pair": "Co–Co", "distance_Å": 7.63, "neighbours": 4, "J_meV": 0.03}, {"pair": "Co–Co", "distance_Å": 8.93, "neighbours": 8, "J_meV": -0.03}]}, "ground_state": {"method": "r²SCAN+U", "program": "dft", "energy_above_hull_meV_per_atom": 71, "magnetic_order": "ferromagnetic"}, "notes_on_the_results": {"notes": ["They are fitted to E = −Σ J e·e over pairs of unit vectors, so a positive J favours parallel spins. There are 6 couplings, out to 9.2 Å, which take in those of longer bonds. Of the couplings, 1 is too small to tell from none, and taken as none. The fit misses the energies by 0.02 meV per spin, where those energies span 29 meV per spin.", "All of one atom's couplings add up to: Co +28.4 meV.", "In the model this order is stable against every small turn, so no spiral, canting or other order lies lower.", "The magnons are from linear spin-wave theory without anisotropy. Their stiffness is the geometric mean of three principal values that run from 43 to 63 meV Å²."]}, "run_times": {"this_property": ["r²SCAN+U single point, 12 runs (spin-polarised): from 20 s (16 atoms, 63 k-points) to 57 s (32 atoms, 30 k-points) on 4 vCPUs (Intel Xeon), summing to 6.7 min.", "r²SCAN+U single point, 6 runs (32 atoms, spin-polarised): from 14 s (32 k-points) to 33 s (30 k-points) on 16 vCPUs (Intel Xeon), summing to 2.5 min.", "UppASD, classical Heisenberg Monte Carlo temperature scan with the model's ground state and spin waves (1 spin and 13 couplings per cell, supercells of some thousands of spins): 24 s on 16 vCPUs (AMD EPYC).", "Together these used 73 vCPU-minutes."]}}